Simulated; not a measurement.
{"defect": "a vacancy of As", "passivant": "2 F", "place": "0.7 Å into the GaAs from interface 1, the upper As-terminated (001) face of GaAs under Al₂O₃", "stack": "Al₂O₃ on As-terminated GaAs(001)", "series": ["the passivants of one As vacancy (at As103, a vacancy of As) in a stack of Al₂O₃ on As-terminated GaAs(001), by the passivant"], "model": "The clean cell has 242 atoms and is 11.3 × 11.3 Å in the plane. It repeats 19 Å of GaAs and 12 Å of amorphous Al₂O₃, with no vacuum. The cell is a periodic stack of 19 Å of GaAs(001), at its own r²SCAN lattice in the plane, and 12 Å of amorphous Al₂O₃, of about 3.1 g/cm³. The channel's two faces have 12 As–Al and 4 As–H bonds, and 4 As–As between their own atoms. The film has just enough oxygen to close every shell. The learned potentials NEP89 and PET-MAD melted the film and cooled it over about 110 ps, with restraints that kept the faces' chosen bonds, the layers and a small dipole, and kept it from crystallising. It was chosen from several such quenches for a clean gap and a weak field in the channel, in r²SCAN. r²SCAN made and undid 24 defects in it, to let it settle, and relaxed its atoms and its period. A real interface has many local structures, and this is only one model. Its faces' As was allowed to bond to the film's metal but not to O, which sets a large dipole. Eight As atoms there are threefold. In HSE06 the film's bands, and probably its defects' levels with them, lie 1.0 eV lower against the channel than on a cation-terminated (001) face, and the barrier for electrons is 0.4 eV in place of 1.4. Measured barriers are nearer the latter.", "method": "Plane-wave PAW DFT in our DFT code, with waves that fade out about a cutoff of 510 eV and end at 561, the one k-point (¼, ¼, ¼) and 0.01 eV of Gaussian smearing. The meta-GGA r²SCAN and the screened hybrid HSE06 each relaxed all the atoms, at a fixed lattice. The learned potential PET-MAD, which knows no charge, relaxed 80 starts of the bare defect and 56 with the passivant, and proposed their forms. Rough neutral single points, and then the relaxed states' orbitals, suggested which charges could be stable with the Fermi level between about -1.6 and 1.5 eV on HSE06's scale below. No charge past ±4 was tried, nor past ±2 in a cell that differs from the clean one only by an O atom or an added H. r²SCAN relaxed the likeliest forms, and any that were built by rule, with the charge +3, +2, +1, 0, −1, −2, −3 or −4 when bare and +1, 0, −1 or −2 with the passivant. In each charge that the bare defect or the passivated one held, it also relaxed any new form among the lowest two that another learned potential found from those forms and 32 or more distortions. For the bare and the passivated defect that search had two rounds, whose starts and forms are counted together, repeats included. The second had more and other distortions, and handed up to twice as many forms to r²SCAN. HSE06 relaxed the lowest of them, and further starts. Each charge's lowest state was then solved again with a free spin and a search for lower electronic states. A charge counts only if it stays at the defect, and its periodic images are removed by this study's own solution of Komsa and Pasquarello's model for layered dielectrics. The single points are only of the charges that HSE06 holds. So small a cell can't show a shallow level. A layer's band edges are calculated apart, in the same functional on a k-mesh, and lined up by the potential at its inner atoms. They are the bulk material's, and lack a thin layer's confinement, though a monolayer's are those of the lone sheet. A crystal's have r²SCAN's shift from spin–orbit coupling, which nothing else has, and a glass's lie in the tails of its bands. No energy has vibrations or temperature.", "known_errors": "Against 10 measured activation energies of H₂'s reaction with dangling bonds and of the H's loss, with zero-point terms, HSE06 was 0.35 eV off on average (16% of their size). That missed our marks, but beat predicting no change between like cases. The others' mean misses were: HISS 0.36 eV (17%), r²SCAN 0.39 eV (18%). At the Si and Ge of a channel, its barriers counted from H₂ in the gas were on average 0.33 eV too low (21%), and its energies to free an H atom 0.48 eV too high (18%). Some of the measured barriers count from H₂ dissolved in the oxide, which could move that first error by 0.1 eV (6%) either way. Those are all in Si, SiGe, SiC or SiO₂, and no other material's, passivant's or step's energy was checked. r²SCAN's anharmonic X–H stretches were on average 2.6% from 12 measured ones, some of them on free surfaces. That failed our check, as it did no better between like cases than predicting no change. Against 10 measured levels of dangling bonds at Si and SiC under SiO₂, HSE06 was 0.58 eV off on average (28% of the gap). That failed our check, as it did no better between like cases than predicting no change. On Si its +1/0 levels were on average 0.31 eV too low (28%), and its 0/−1 levels 0.13 eV too high (12%). On SiC those of a C adatom over a second-layer C, which may not be the measured centre, were 2.01 eV too high (62%). Against 46 measured levels of main-group defects in bulk crystals, placed in the middle of such stacks' channels, HSE06 gave a value for 43, and was 0.13 eV off on average (7% of the gap). That missed our marks, but beat predicting no change between like cases. Against 24 measured levels of transition metals placed likewise, HSE06 was 0.18 eV off on average (13% of the gap). That passed our check. Against 9 measured levels in insulators, which are less surely assigned, HSE06 gave a value for 7, and was 0.54 eV off on average (8% of the insulator's calculated gap), mostly too low. That missed our marks, but beat predicting no change between like cases. Against 36 measured valence offsets at insulators, HSE06 was 0.73 eV off on average (36% of their size), mostly too low. That missed our marks, but beat predicting no change between like cases. HSE06's isotropic hyperfine couplings were a median of 22% from 9 measured ones. That missed our marks, but beat predicting no change between like cases. This stack's HSE06 barrier for holes from GaAs into amorphous Al₂O₃, as a mean over its interfaces, is 1.01 eV (36%) over the median of 3 laboratories' measurements, which span 0.7 eV. This stack's HSE06 barrier for electrons from the valence edge of GaAs into amorphous Al₂O₃, as a mean over its interfaces, is 1.87 eV (54%) under the median of 2 laboratories' measurements. A 4×4 k-mesh moved r²SCAN's formation energies of seven defects by up to 0.03 eV (about 1%) in a stack on Si that is 12 Å wide, and a Si vacancy's by 0.18 eV (about 5%) in one of 11 Å. The search for forms had one round unless the method says two, and it can miss a lower one, above all in a glass. After one round, a harder search put some charge over 0.1 eV lower in r²SCAN in 18 of 70 random defects, by 0.55 eV on average (19% of those formation energies) and up to 1.3. After two, a third round did so in 8 of 50 others, by 0.47 eV on average (23% of those formation energies) and up to 1.0. A state with fewer than two unpaired electrons had our DFT code's light search for lower electronic states, and its standard one lowered none of 180 such states. In 139 defects, VASP's r²SCAN levels on the same structures differed by 0.02 eV on average (0.8% of the first layer's HSE06 gap). In 73 cases drawn at random, a wider search from another seed found a passivated form over 0.1 eV lower in r²SCAN for 21, by up to 3.44 eV (74% of its binding energy). In 69 cases, VASP's r²SCAN binding energy on the same structures differed by 0.03 eV on average (0.5%).", "notes": ["The lone interstitial: In HSE06's charge +1 it brings the new bonds As53–F243 and Ga62–F243. In HSE06's charge −1 it brings the new bond Ga61–F243.", "Bare: In HSE06's charge +1, 0 and −1 a neighbouring Ga has moved into the vacant site and left its own, which makes another defect. So a level between such a charge and another joins two different defects.", "Bare: In HSE06 these atoms have left their sites in the clean stack, by up to 2.4 Å: in charge +1, 0 and −1, As98. The energies and levels of such a charge include that rearrangement.", "Bare: In charge +1 the atoms ended in different forms in HSE06 and r²SCAN, so part of their difference is one of structure.", "Bare: At a level outside the gap of GaAs, one of the two charges would in time give its carrier to those bands. It stays at the defect here, since this thin cell's gap is wider or its own atoms hold it.", "Bare: In r²SCAN charge +1 has another spin than in HSE06.", "With the passivant: In HSE06's charge +1 one of the stack's own H atoms has left its bond (As101–H106), which makes another defect. Its energy and levels include that reaction."], "conventions": "Edges, levels and orbitals count from each functional's own valence edge of GaAs, where that layer comes nearest to the bare defect, though a lone interstitial inside that layer counts from the edge at its own place. A built-in field makes that edge vary with depth, which moves any energy that changes the charge. A binding energy is what it takes to remove the passivant, and a reaction energy is negative where passivation gives energy off. An energy at an edge or at mid-gap has the Fermi level there in GaAs, and each defect in its lowest held charge. Atoms keep their numbers in the clean stack, added ones follow those, and z runs across the layers. Each near atom is at its periodic image nearest the defect, so a bond may cross the cell's edge. An IAO charge is an atom's charge in our DFT code's intrinsic atomic orbitals.", "band_edges_eV": {"HSE06": {"GaAs": {"valence": 0.0, "conduction": 1.25}, "amorphous Al₂O₃": {"valence": -3.98, "conduction": 1.46}}, "HISS": {"GaAs": {"valence": 0.0, "conduction": 1.62}, "amorphous Al₂O₃": {"valence": -4.58, "conduction": 1.93}}, "TASK": {"GaAs": {"valence": 0.0, "conduction": 1.56}, "amorphous Al₂O₃": {"valence": -3.7, "conduction": 2.41}}, "r²SCAN": {"GaAs": {"valence": 0.0, "conduction": 0.85}, "amorphous Al₂O₃": {"valence": -3.34}}, "G₀W₀ from HSE06, in the bulk crystal, on HSE06's scale, with no like correction to the defect's levels": {"known_error": "G₀W₀'s edges aren't shown to be better than the hybrids'. It has no vertex terms or vibrations, its gap of Si is 1.41 eV, or 26% over the 1.12 measured at room temperature, and a start from r²SCAN made seven crystals' gaps 6 to 15% narrower.", "GaAs": {"valence": -0.58, "conduction": 0.91}}}, "binding_energy_eV": {"against 2 free F atoms": {"with both in charge +1": {"HSE06": 12.76, "HISS": 13.17, "r²SCAN": 13.21}, "with both in charge 0": {"HSE06": 11.55, "HISS": 12.04, "r²SCAN": 12.1}, "with both in charge −1": {"HSE06": 11.26, "HISS": 11.63, "r²SCAN": 11.8}, "at the valence edge": {"HSE06": 12.75, "HISS": 13.17, "r²SCAN": 12.99}, "at mid-gap": {"HSE06": 11.87, "HISS": 12.27, "r²SCAN": 12.3}, "at the conduction edge": {"HSE06": 11.26, "HISS": 11.63, "r²SCAN": 11.8}}, "against 2 separate atoms of interstitial F, as found at one place 8.9 Å into the GaAs": {"at the valence edge, where HSE06 gives that the charge +1": {"HSE06": 7.8, "r²SCAN": 7.61}, "at mid-gap, where HSE06 gives that the charge −1": {"HSE06": 6.36, "r²SCAN": 6.07}, "at the conduction edge, where HSE06 gives that the charge −1": {"HSE06": 4.5, "r²SCAN": 4.71}}}, "reaction_energy_at_mid-gap_eV": {"exchanging atoms with F₂ molecules": {"HSE06": -10.32, "HISS": -10.97, "r²SCAN": -10.59}}, "effect on the gap of GaAs": {"bare, it has a deep level in the gap; with the passivant, it has a deep level in the gap": ["HSE06", "HISS", "TASK", "r²SCAN"]}, "charge_transition_levels_eV": {"bare": {"0/−1": {"HSE06": 0.37, "HISS": 0.53, "TASK": 0.1, "r²SCAN": 0.16}}, "passivated": {"0/−1, which are never the lowest together in HSE06": {"HSE06": 0.67, "TASK": 0.53, "r²SCAN": 0.47}}}, "agreement_of_the_functionals": {"spread_of_the_binding_energy_at_mid-gap": "0.43 eV, or 4% of HSE06's binding energy", "all_give_the_reaction_with_the_elements_one_sign": true}, "bare_at_mid-gap_in_HSE06": [{"charge": "−1", "net_spin_moment_mu_B": 0, "atoms": [{"atom": "Al192", "bonds_angstrom": {"O218": 1.789, "O164": 1.897, "O189": 1.981, "Ga95": 2.444}, "bond_angles_degrees": [82.2, 101.4, 110.5, 113.2, 116.5, 127.9], "iao_charge": 0.98, "iao_charge_in_the_clean_stack": 1.11}, {"atom": "Al213", "bonds_angstrom": {"O168": 1.789, "O126": 1.883, "As102": 2.479, "Ga95": 2.48}, "bond_angles_degrees": [81.9, 100.1, 102.3, 112.8, 121.1, 128.0], "iao_charge": 0.74, "iao_charge_in_the_clean_stack": 0.83}, {"atom": "Ga96", "bonds_angstrom": {"Ga95": 2.426, "As104": 2.465, "As87": 2.525, "As88": 2.531}, "bond_angles_degrees": [90.4, 104.3, 108.1, 108.7, 115.4, 126.0], "iao_charge": 0.04, "iao_charge_in_the_clean_stack": 0.12}, {"atom": "Ga95", "bonds_angstrom": {"Ga96": 2.426, "Al192": 2.444, "As98": 2.476, "Al213": 2.48}, "bond_angles_degrees": [85.5, 100.5, 107.0, 114.7, 119.4, 120.3], "iao_charge": -0.53, "iao_charge_in_the_clean_stack": 0.09}, {"atom": "As84", "bonds_angstrom": {"As98": 2.473, "Ga76": 2.475, "Ga79": 2.49, "Ga92": 2.513}, "bond_angles_degrees": [105.4, 106.1, 106.4, 108.6, 112.9, 116.7], "iao_charge": 0.0, "iao_charge_in_the_clean_stack": -0.09}, {"atom": "As85", "bonds_angstrom": {"Ga77": 2.464, "Ga80": 2.478, "As98": 2.479, "Ga94": 2.581}, "bond_angles_degrees": [105.6, 106.6, 108.7, 109.5, 111.8, 114.7], "iao_charge": 0.0, "iao_charge_in_the_clean_stack": -0.09}, {"atom": "Ga90", "bonds_angstrom": {"As82": 2.393, "As97": 2.407, "As81": 2.414}, "bond_angles_degrees": [108.7, 115.8, 131.0], "iao_charge": 0.22, "iao_charge_in_the_clean_stack": 0.07}, {"atom": "As98", "bonds_angstrom": {"As84": 2.473, "Ga95": 2.476, "As85": 2.479}, "bond_angles_degrees": [102.1, 102.4, 106.0], "iao_charge": -0.01, "iao_charge_in_the_clean_stack": -0.16}], "distances_across_the_defect_angstrom": {"Ga96–Ga95": 2.43, "Al192–Ga95": 2.44, "Al213–Ga95": 2.48, "Al192–Al213": 3.34, "Al213–Ga96": 3.77, "Al192–Ga96": 4.1}, "new_bonds_angstrom": {"As84–As98": 2.47, "As85–As98": 2.48, "Ga95–Ga96": 2.43, "Ga95–Al192": 2.44, "Ga95–Al213": 2.48}, "broken_bonds_angstrom": {"As84–Ga95": 3.86, "As85–Ga95": 3.85, "Ga90–As98": 4.24, "As98–As99": 4.55, "Al180–O194": 2.63, "O215–Al223": 2.64}, "largest_move_of_a_host_atom_angstrom": {"within 5 Å": 2.42, "beyond": 0.88}, "localised_orbitals": [{"eV": -0.12, "spin": "both", "filling": 1.0, "largest_shares": {"As104": 0.14, "Ga95": 0.14, "Ga96": 0.1, "As98": 0.08}}, {"eV": 0.17, "spin": "both", "filling": 1.0, "share_on_the_near_atoms": 0.8, "largest_shares": {"Ga95": 0.22, "Al213": 0.15, "As102": 0.15, "Al192": 0.07}}], "included_correction_for_periodic_images_eV": 0.04}], "passivated_in_HSE06": [{"charge": "+1", "net_spin_moment_mu_B": 0, "atoms": [{"atom": "F243", "bonds_angstrom": {"Al213": 1.72, "Ga96": 2.059}, "bond_angles_degrees": [155.2], "iao_charge": -0.51}, {"atom": "F244", "bonds_angstrom": {"Al192": 1.765, "Al213": 1.843}, "bond_angles_degrees": [110.5], "iao_charge": -0.51}, {"atom": "Al192", "bonds_angstrom": {"O218": 1.735, "F244": 1.765, "O126": 1.779, "O164": 1.797}, "bond_angles_degrees": [94.7, 102.4, 112.4, 113.6, 114.5, 116.6], "iao_charge": 1.45, "iao_charge_in_the_clean_stack": 1.11}, {"atom": "Al213", "bonds_angstrom": {"F243": 1.72, "O168": 1.743, "F244": 1.843, "As102": 2.366}, "bond_angles_degrees": [85.9, 95.8, 105.8, 109.7, 126.0, 128.7], "iao_charge_in_the_clean_stack": 0.83}, {"atom": "Ga96", "bonds_angstrom": {"F243": 2.059, "As87": 2.423, "As88": 2.432, "As104": 2.466}, "bond_angles_degrees": [89.7, 91.5, 100.6, 115.0, 126.8, 133.9], "iao_charge": 0.36, "iao_charge_in_the_clean_stack": 0.12}, {"atom": "Ga95", "bonds_angstrom": {"As98": 2.376, "As85": 2.41, "As84": 2.412}, "bond_angles_degrees": [119.2, 119.4, 119.6], "iao_charge": 0.23, "iao_charge_in_the_clean_stack": 0.09}, {"atom": "As98", "bonds_angstrom": {"H106": 1.534, "Ga95": 2.376, "Ga90": 2.492}, "bond_angles_degrees": [90.3, 90.4, 91.6], "iao_charge": -0.13, "iao_charge_in_the_clean_stack": -0.16}, {"atom": "As99", "bonds_angstrom": {"H105": 1.523, "Ga91": 2.457, "Ga92": 2.471}, "bond_angles_degrees": [90.8, 92.9, 105.7], "iao_charge": -0.14, "iao_charge_in_the_clean_stack": 0.14}], "distances_across_the_defect_angstrom": {"Al192–Al213": 2.97, "Al213–Ga96": 3.69, "Al213–Ga95": 4.48, "Ga96–Ga95": 4.99, "Al192–Ga95": 5.16, "Al192–Ga96": 5.53}, "new_bonds_angstrom": {"Ga96–F243": 2.06, "As98–H106": 1.53, "As101–As104": 2.52, "O126–Al192": 1.78, "Al192–F244": 1.77, "Al213–F243": 1.72, "Al213–F244": 1.84}, "broken_bonds_angstrom": {"As98–As99": 3.89, "As101–H106": 3.17, "O126–Al213": 3.11, "O189–Al192": 3.4}, "largest_move_of_a_host_atom_angstrom": {"beyond": 0.27}, "included_correction_for_periodic_images_eV": 0.03, "near_atoms_angstrom": {"F244": [-0.45, 0.83], "F243": [1.09, 0.65, -0.5], "Al213": [1.33, -0.82, 0.36], "Al192": [-0.62, -0.38, 2.56], "O168": [1.95, -0.47, 1.96], "Ga96": [1.26, 1.92, -2.11], "O218": [1.04, 3.13], "Ga95": [-2.28, -1.6, -2.18], "O126": [0.18, -1.9, 3.04], "O164": [-2.4, -0.44, 2.79], "As102": [2.43, -2.79, -0.34], "As88": [2.46, -3.33], "H105": [4.11, 1.05, -0.1], "O133": [3.25, 1.77, 2.13], "Al152": [2.2, -1.78, 3.2], "As85": [-0.44, -2.69, -3.29], "As98": [-3.34, -2.69, -0.35], "As104": [1.96, 3.78, -0.66], "H106": [-2.22, -3.73, -0.3], "Al140": [2.34, 3.29, 1.7], "Ga91": [3.79], "As87": [-0.55, 2.97, -3.33], "As84": [-3.36, 0.27, -3.25], "Al234": [-0.49, -3.49, 3.21], "O112": [-2.21, -3.36, 2.72], "As99": [5.2, 0.02, -0.33], "Ga92": [-4.92, 1.6, -1.8], "Ga90": [-4.65, -4.15, -1.89]}}, {"charge": "0", "net_spin_moment_mu_B": 1, "atoms": [{"atom": "F243", "bonds_angstrom": {"Al213": 1.715, "Ga96": 2.044}, "bond_angles_degrees": [154.0], "iao_charge": -0.51}, {"atom": "F244", "bonds_angstrom": {"Al192": 1.76, "Al213": 1.847}, "bond_angles_degrees": [109.9], "iao_charge": -0.51}, {"atom": "Al192", "bonds_angstrom": {"O218": 1.735, "F244": 1.76, "O126": 1.779, "O164": 1.8}, "bond_angles_degrees": [94.7, 101.5, 111.9, 114.1, 116.0, 116.1], "iao_charge": 1.44, "iao_charge_in_the_clean_stack": 1.11}, {"atom": "Al213", "bonds_angstrom": {"F243": 1.715, "O168": 1.746, "F244": 1.847, "As102": 2.36}, "bond_angles_degrees": [85.1, 95.2, 105.9, 110.3, 125.6, 129.3], "iao_charge": 1.12, "iao_charge_in_the_clean_stack": 0.83}, {"atom": "Ga96", "bonds_angstrom": {"F243": 2.044, "As104": 2.386, "As88": 2.446, "As87": 2.468}, "bond_angles_degrees": [89.5, 97.4, 100.3, 112.6, 120.3, 136.9], "iao_charge": 0.37, "iao_charge_in_the_clean_stack": 0.12}, {"atom": "Ga95", "bonds_angstrom": {"As98": 2.356, "As85": 2.416, "As84": 2.419}, "bond_angles_degrees": [117.6, 118.0, 122.7], "iao_charge": 0.21, "iao_charge_in_the_clean_stack": 0.09}, {"atom": "As98", "bonds_angstrom": {"Ga95": 2.356, "Ga90": 2.465}, "bond_angles_degrees": [92.0], "iao_charge": -0.15, "iao_charge_in_the_clean_stack": -0.16}, {"atom": "As99", "bonds_angstrom": {"H105": 1.525, "Ga91": 2.456, "Ga92": 2.477}, "bond_angles_degrees": [90.3, 93.1, 105.6], "iao_charge": -0.14, "iao_charge_in_the_clean_stack": 0.14}], "distances_across_the_defect_angstrom": {"Al192–Al213": 2.95, "Al213–Ga96": 3.66, "Al213–Ga95": 4.47, "Ga96–Ga95": 5.12, "Al192–Ga95": 5.16, "Al192–Ga96": 5.51}, "new_bonds_angstrom": {"Ga96–F243": 2.04, "O126–Al192": 1.78, "Al192–F244": 1.76, "Al213–F243": 1.72, "Al213–F244": 1.85}, "broken_bonds_angstrom": {"As98–As99": 3.78, "O126–Al213": 3.12, "O189–Al192": 3.4}, "largest_move_of_a_host_atom_angstrom": {"beyond": 0.26}, "hirshfeld_spins": {"As98": 0.64}, "hyperfine_couplings_MHz": [{"atom": "As98", "isotope": "As-75", "isotropic": -23.0, "principal_values": [-245.6, -240.9, 417.6]}, {"atom": "As99", "isotope": "As-75", "isotropic": 128.0, "principal_values": [121.7, 126.4, 136.0]}, {"atom": "Ga95", "isotope": "Ga-69", "isotropic": -129.4, "principal_values": [-131.9, -129.2, -127.3]}, {"atom": "As104", "isotope": "As-75", "isotropic": 86.2, "principal_values": [72.8, 73.3, 112.5]}], "localised_orbitals": [{"eV": 0.92, "spin": "down", "filling": 0.0, "share_on_the_near_atoms": 0.61, "largest_shares": {"As98": 0.49, "H106": 0.09}}], "included_correction_for_periodic_images_eV": -0.02}, {"charge": "−1", "net_spin_moment_mu_B": 0, "atoms": [{"atom": "F243", "bonds_angstrom": {"Al213": 1.715, "Ga96": 2.028}, "bond_angles_degrees": [152.1], "iao_charge": -0.5}, {"atom": "F244", "bonds_angstrom": {"Al192": 1.755, "Al213": 1.846}, "bond_angles_degrees": [109.5], "iao_charge": -0.51}, {"atom": "Al192", "bonds_angstrom": {"O218": 1.735, "F244": 1.755, "O126": 1.779, "O164": 1.799}, "bond_angles_degrees": [94.6, 100.9, 112.1, 114.3, 115.4, 117.0], "iao_charge": 1.44, "iao_charge_in_the_clean_stack": 1.11}, {"atom": "Al213", "bonds_angstrom": {"F243": 1.715, "O168": 1.748, "F244": 1.846, "As102": 2.359}, "bond_angles_degrees": [84.3, 94.9, 105.7, 109.8, 124.9, 131.1], "iao_charge": 1.12, "iao_charge_in_the_clean_stack": 0.83}, {"atom": "Ga96", "bonds_angstrom": {"F243": 2.028, "As104": 2.382, "As88": 2.442, "As87": 2.47}, "bond_angles_degrees": [89.4, 98.2, 99.5, 114.0, 117.9, 137.1], "iao_charge": 0.36, "iao_charge_in_the_clean_stack": 0.12}, {"atom": "Ga95", "bonds_angstrom": {"As98": 2.31, "As84": 2.454, "As85": 2.465}, "bond_angles_degrees": [111.7, 115.6, 131.0], "iao_charge_in_the_clean_stack": 0.09}, {"atom": "As98", "bonds_angstrom": {"Ga95": 2.31, "Ga90": 2.401}, "bond_angles_degrees": [88.5], "iao_charge": -0.43, "iao_charge_in_the_clean_stack": -0.16}, {"atom": "As99", "bonds_angstrom": {"H105": 1.532, "Ga91": 2.457, "Ga92": 2.506}, "bond_angles_degrees": [89.6, 92.2, 104.4], "iao_charge": -0.07, "iao_charge_in_the_clean_stack": 0.14}], "distances_across_the_defect_angstrom": {"Al192–Al213": 2.94, "Al213–Ga96": 3.63, "Al213–Ga95": 4.42, "Al192–Ga95": 5.04, "Ga96–Ga95": 5.22, "Al192–Ga96": 5.48}, "new_bonds_angstrom": {"Ga96–F243": 2.03, "O126–Al192": 1.78, "Al192–F244": 1.76, "Al213–F243": 1.72, "Al213–F244": 1.85}, "broken_bonds_angstrom": {"As98–As99": 3.64, "O126–Al213": 3.11, "O189–Al192": 3.41}, "largest_move_of_a_host_atom_angstrom": {"within 5 Å": 1.96, "beyond": 0.3}, "localised_orbitals": [{"eV": 0.46, "spin": "both", "filling": 1.0, "share_on_the_near_atoms": 0.63, "largest_shares": {"As98": 0.49}}], "included_correction_for_periodic_images_eV": 0.01}], "higher_forms_with_the_passivant": {"charge +1": {"r²SCAN": [{"eV_higher": 0.73, "net_spin_moment_mu_B": 0, "new_bonds_angstrom": {"Al192–F243": 1.69, "Al192–F244": 1.89, "Al213–F244": 1.74}, "broken_bonds_angstrom": {"O172–Al190": 2.8}}, {"eV_higher": 1.44, "net_spin_moment_mu_B": 0, "new_bonds_angstrom": {"Ga96–F243": 2.03, "Al192–F244": 1.72, "Al213–F243": 1.81, "Al213–F244": 1.93}}, {"eV_higher": 1.7, "net_spin_moment_mu_B": 0, "new_bonds_angstrom": {"O186–Al192": 1.85, "Al192–F243": 1.66, "Al213–F244": 1.68}, "broken_bonds_angstrom": {"O109–Al207": 2.6, "O164–Al192": 3.11, "Al165–O186": 2.89}}]}, "charge 0": {"r²SCAN": [{"eV_higher": 0.49, "net_spin_moment_mu_B": 1, "new_bonds_angstrom": {"Al192–F243": 1.69, "Al192–F244": 1.86, "Al213–F244": 1.75}, "broken_bonds_angstrom": {"O132–Al174": 2.51, "O172–Al190": 2.78}}, {"eV_higher": 0.66, "net_spin_moment_mu_B": 1, "new_bonds_angstrom": {"Al192–F243": 1.69, "Al192–F244": 1.86, "Al213–F244": 1.74}, "broken_bonds_angstrom": {"O172–Al190": 2.78}}]}, "charge −1": {"r²SCAN": [{"eV_higher": 0.52, "net_spin_moment_mu_B": 0, "new_bonds_angstrom": {"Ga96–Al213": 2.59, "Al192–F243": 1.68, "Al192–F244": 1.76}, "broken_bonds_angstrom": {"O126–Al213": 3.08, "O132–Al174": 2.74, "O172–Al190": 2.78, "O189–Al192": 2.85}}, {"eV_higher": 0.61, "net_spin_moment_mu_B": 0, "new_bonds_angstrom": {"Ga96–Al213": 2.81, "Al192–F243": 1.69, "Al192–F244": 1.82, "Al213–F244": 1.8}, "broken_bonds_angstrom": {"As87–Ga96": 3.06}}, {"net_spin_moment_mu_B": 0, "new_bonds_angstrom": {"Al192–F243": 1.68, "Al192–F244": 1.87, "Al213–F244": 1.75}, "broken_bonds_angstrom": {"As87–Ga96": 4.43, "O132–Al174": 2.55, "O172–Al190": 2.79}}]}}, "charges_tried_and_not_held_with_the_passivant": {"r²SCAN": {"−2": "the charge or a change of bonds went elsewhere in the stack"}}, "run_times": ["r²SCAN relaxation in our DFT code, 80 runs (241 to 243 atoms): 124 to 1,635 s each on 16 vCPUs (AMD EPYC, AMD EPYC 9755, AMD EPYC 9R45, Intel Xeon, Intel Xeon 6975P-C, Intel Xeon Platinum 8488C).", "search of the defect's forms with the learned potential PET-MAD, 6 runs (241 to 243 atoms): 187 to 513 s each on 16 vCPUs (AMD EPYC, Intel Xeon).", "r²SCAN single point with a search for lower states in our DFT code, 8 runs (241 to 243 atoms): 100 to 472 s each on 32 vCPUs (AMD EPYC, Intel Xeon).", "r²SCAN rough single points on the proposed forms in our DFT code, 18 runs (241 to 243 atoms): 113 to 379 s each on 16 vCPUs (AMD EPYC, AMD EPYC 9755, Intel Xeon, Intel Xeon 6975P-C).", "relaxations with a learned potential, and not DFT, 20 runs (241 to 243 atoms): 6 to 19 s each on one shared H100.", "HSE06 relaxation in our DFT code (242 atoms): 32 s on one H200.", "HSE06 single point with a search for lower states in our DFT code (242 atoms): 48 s on one H200.", "HSE06 relaxation in our DFT code, 11 runs (241 to 243 atoms): 302 to 1,203 s each on 32 vCPUs (AMD EPYC, AMD EPYC 9755, Intel Xeon).", "HSE06 single point with a search for lower states in our DFT code, 6 runs (241 to 243 atoms): 1,023 to 1,811 s each on 32 vCPUs (AMD EPYC, Intel Xeon).", "HISS single point with a search for lower states in our DFT code, 4 runs (241 atoms): 974 to 1,603 s each on 32 vCPUs (AMD EPYC, Intel Xeon).", "HISS single point with a search for lower states in our DFT code (242 atoms): 74 s on one H200.", "TASK single point with a search for lower states in our DFT code, 5 runs (241 to 242 atoms): 99 to 322 s each on 32 vCPUs (AMD EPYC, Intel Xeon).", "r²SCAN relaxation in our DFT code, 27 runs (242 to 243 atoms): 14 to 38 s each on one H100.", "r²SCAN single point with a search for lower states in our DFT code, 6 runs (243 atoms): 14 to 17 s each on one H100.", "HSE06 relaxation in our DFT code, 4 runs (243 atoms): 21 to 66 s each on one H100.", "HSE06 single point with a search for lower states in our DFT code, 3 runs (243 atoms): 47 to 51 s each on one H100.", "HISS single point with a search for lower states in our DFT code, 3 runs (243 atoms): 62 to 65 s each on one H100.", "TASK single point with a search for lower states in our DFT code, 3 runs (243 atoms): 15 to 18 s each on one H100."]}